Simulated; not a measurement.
{"formula": "HfNiGe", "space_group": "Pnma", "property": "surface energy and work function", "of": {"face": "(0 0 1)", "termination": "Ni, with Ge at 0.38 Å beneath it as cut"}, "method": {"name": "r²SCAN on a slab", "program": "dft", "known_error": "In our r²SCAN tests, work functions were 0.2 eV too low on average and up to 0.7 (37 faces of 16 crystals), and five elements' mean surface energies within 21% of measurement; compounds' are untested."}, "notes": ["The slab has no spin, so any moment that Ni would take up at the face is left out.", "The surface stress is rough: in our test on one face of a metal, it went from 0.8 to 1.9 N/m with the mesh and the thickness.", "The slab is bare and stoichiometric. A learned potential (PET-OMat) chose its cut and starting positions, from which r²SCAN relaxed it. A reconstruction may have been missed, and no other thickness was tried.", "The values leave out spin–orbit coupling.", "The remaining notes are on the crystal's structure and ground state.", "A real form can lie above another if it is made at high pressure or temperature. DFT can also misrank two forms, as r²SCAN puts rutile above anatase, and hcp Co above bcc."], "structure": {"cell": {"a": 6.49, "b": 3.848, "c": 7.269}, "sites": [["Hf", "4c", 0.0184, 0.25, 0.1902], ["Ni", "4c", 0.1389, 0.25, 0.5622], ["Ge", "4c", 0.2652, 0.25, 0.8851]], "relaxed_in": "r²SCAN", "starting_structure": "a calculated one from the Materials Project", "slab": {"atoms": 24, "thickness_A": 14.5, "surface_cell": {"a": 3.85, "b": 6.49, "gamma": 90.0}}}, "values": {"surface_energy_J_per_m2": 2.19, "work_function_eV": 4.5, "tensile_surface_stress_averaged_over_directions_N_per_m": 1.9, "outer_atoms_move_out_from_slab_middle_A": {"Ni": -0.26}}, "ground_state": {"method": "r²SCAN", "program": "dft", "energy_above_hull_meV_per_atom": 37, "magnetic_order": "none"}, "notes_on_the_results": {"notes": ["The cut breaks 16.0 Hf–Ni (2.82 to 3.07 Å), 16.0 Ni–Ge (2.40 Å), 8.0 Hf–Ge (2.74 Å), 8.0 Hf–Hf (3.38 Å) and 8.0 Ni–Ni (2.79 Å) bonds per nm², for the two new faces together.", "The remaining notes are on the crystal's structure and ground state.", "The crystal lies 37 meV per atom above another structure of this formula, one built by analogy with a form of HfNiSn, in space group F-43m."]}, "run_times": {"this_property": ["The learned potential PET-OMat, first guess at the structure, which DFT may not use (12 atoms): 9 s on 4 vCPUs (AMD EPYC).", "The learned potential PET-OMat, screening and relaxations of candidate slabs, 3 runs (at most 112 atoms): from 66 s (1 face) to 4.4 min (13 faces) on 16 vCPUs (AMD EPYC), summing to 6.6 min.", "r²SCAN relaxation in a fixed cell, 4 runs (cell with vacuum): from 34 s (24 atoms, 50 k-points, 7 steps) to 1.8 min (36 atoms, 40 k-points, 7 steps) on 16 vCPUs (AMD EPYC), summing to 3.6 min.", "r²SCAN single point, 7 runs: from 23 s (12 atoms, 1,215 k-points) to 86 s (36 atoms, 90 k-points, cell with vacuum) on 16 vCPUs (AMD EPYC), summing to 4.8 min.", "Together these used 4.0 vCPU-hours.", "These runs were for 4 cuts of its faces together."]}}